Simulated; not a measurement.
{"step": "CH3I* → CH3* + I*", "face": "Al₃Sc(111)", "about": "Part of a network of reactions for the thermal atomic layer deposition of Al3Sc on itself. The slab was cut from the crystal at rev-vdW-DF2's lattice (a = 4.094 Å), and is 7.3 Å thick, with its lowest 50% of atoms held and Al and Sc outermost. In rev-vdW-DF2 it had the lowest surface energy of 9 endings of 5 low-index faces that aren't polar, each in its smallest cell, at chemical potentials midway between those of the film's equilibria with its two neighbouring solids. In rev-vdW-DF2's tests of this slab with Cl, CO and an adatom, a finer k-mesh than the energies' moved an energy of adsorption by up to 0.03 eV (2.3%), a wider cell (where the site was the same) by 0.04 eV (2.8%), and more held layers by 0.11 eV (7.6%), where the percentages are of those energies' mean size.", "method": "Plane-wave PAW DFT in our DFT code. rev-vdW-DF2 made the structures and vibrations, from starts that learned potentials proposed, and r²SCAN+rVV10, optB88-vdW and RPBE are single points on those structures. optB88-vdW is close kin to rev-vdW-DF2, so their agreement shows little, and RPBE has no dispersion, so it binds large fragments too weakly. A star marks what is adsorbed. Each fragment is alone in its cell on a clean face, where a film that grows is crowded and rough. Energies are electronic, with no zero-point energy unless they say so. The slab is Al48Sc16, with its lowest 32 atoms held, in a cell of 1.16 nm² by 25 Å, with a dipole correction. Its k-mesh is 2×2 shifted for structures and 3×3 shifted for energies, which are extrapolated from a Gaussian smearing of 0.2 eV. Each energy had a search for lower electronic states. rev-vdW-DF2's also tested for a magnet, and the other methods have spin only where it found one. Wavenumbers are with the slab held still, so by the reduced mass the stretch of a bond to one of its atoms is too low, by up to about half where that atom is much the lighter. Reactants and products are each at their lowest found, and apart, from runs that aren't among those timed here. Free molecules and solids were relaxed in rev-vdW-DF2 too, in cells and meshes of their own, and each method has one cutoff for them and the slab. Atoms count as bonded within 1.22 times the sum of their covalent radii plus 0.1 Å, and hollows of different stacking aren't told apart.", "search": "The learned potential PET-MAD began 18 scans and 40 guesses with the bonds half made, and refined the lowest, which it also tried at 24 other places. Another learned potential climbed from 32 copies of the lowest tops. DFT tried 4 of the lowest paths, and a lower one may exist. Moves between sites and conformers are taken to be faster than the step. One calculator jumped between all these structures, which is the likely cause of any warning on its trajectory's energy.", "known_errors": ["Against 15 barriers of small molecules on Ru, Rh, Ir and NiAl, derived from measurements (three are those of functionals that match molecular beams, one of them RPBE), the mean absolute error was 0.41 eV (46% of the mean size) in rev-vdW-DF2, 0.50 (55%) in r²SCAN+rVV10, 0.35 (39%) in optB88-vdW and 0.16 (18%) in RPBE. On average rev-vdW-DF2 put the 7 from the gas 0.56 eV (77%) too low, the 5 splittings on the surface 0.29 eV (31%) too low and the 3 recombinations 0.28 eV (22%) too high. In rev-vdW-DF2, 29 differences between them of over 0.2 eV (0.87 on average) were 58% off, and 86% had the right sign. So rev-vdW-DF2 missed our pass mark (0.2 eV and 25%, with differences under 50% off and 85% right in sign). RPBE met it. Trends between faces are barely tested. No measured case had a halogen, a precursor or a large ligand, or was on Mo or a silicide.", "A random 162 steps were searched again on PET-MAD alone, about three times as hard and from another seed. In rev-vdW-DF2 its top was over 0.1 eV lower (about 14% of a typical barrier) in 24, and that much higher in 11. Only 10 of the lower ones were converged saddles that lead to the products, and those were at most 0.5 eV lower.", "As a test of the program alone, VASP made r²SCAN+rVV10 single points on the same structures for 1099 steps of smaller fragments without spin. Its barriers differed from our DFT code's by a mean 0.004 eV (0.6% of their mean size), and by at most 0.03."], "outcome": "The top is a saddle that was converged on DFT's forces, with a negative curvature along its mode. DFT relaxations from its two sides gave the structures before and after it. Those could stop at 0.05 eV/Å, so either may be a shelf and no true minimum.", "top_above_the_reactants_eV": {"rev-vdW-DF2": 0.65, "r²SCAN+rVV10": 0.6, "optB88-vdW": 0.64, "RPBE": 0.79, "range": "0.19 eV, 28% of their mean size (0.05 eV without RPBE)"}, "top_above_the_free_molecule_eV": {"rev-vdW-DF2": -0.13, "r²SCAN+rVV10": -0.18, "optB88-vdW": -0.17, "RPBE": 0.56, "range": "0.74 eV, 285% of their mean size (0.05 eV without RPBE)", "signs": "differ, but only by RPBE's"}, "reaction_energy_eV": {"rev-vdW-DF2": -1.53, "r²SCAN+rVV10": -1.68, "optB88-vdW": -1.53, "RPBE": -1.27, "range": "0.41 eV, 27% of their mean size (0.15 eV without RPBE)", "signs": "agree"}, "rates": {"about": "By transition-state theory, at kT/h over the highest in free energy of the top and the two sides, with no tunnelling, diffusion or count of equivalent paths. Where two fragments meet, a constant is per site, and is to be multiplied by both coverages. The adsorbate's atoms vibrate harmonically on a rigid slab, with imaginary modes and those under 50 cm⁻¹ raised to that, which understates the entropy of what is loosely bound.", "°C": [200, 300, 400], "forward": {"rev-vdW-DF2_zero_point_change_to_the_top_eV": -0.08, "rev-vdW-DF2_prefactor_over_the_top_at_300_°C_per_s": "2.5e+12", "log10_rate_constant_per_s": {"rev-vdW-DF2": [6.2, 7.3, 8.2], "r²SCAN+rVV10": [6.8, 7.8, 8.5], "optB88-vdW": [6.4, 7.5, 8.3], "RPBE": [4.8, 6.2, 7.1], "range": [2.0, 1.6, 1.4], "range_without_RPBE": [0.6, 0.5, 0.3]}}, "backward": {"rev-vdW-DF2_zero_point_change_to_the_top_eV": -0.04, "rev-vdW-DF2_prefactor_over_the_top_at_300_°C_per_s": "1.9e+13", "log10_rate_constant_per_s": {"rev-vdW-DF2": [-9.6, -5.5, -2.7], "r²SCAN+rVV10": [-10.7, -6.4, -3.4], "optB88-vdW": [-9.5, -5.5, -2.6], "RPBE": [-8.4, -4.5, -1.8], "range": [2.3, 1.9, 1.6], "range_without_RPBE": [1.2, 0.9, 0.8]}}, "from_the_gas": {"about": "Of an ideal gas that is trapped at every collision, and then either leaves or takes this step, on 15 sites a nm².", "collisions_per_site_and_s_at_10_Pa": [6800.0, 6200.0, 5700.0], "log10_chance_per_collision": {"rev-vdW-DF2": [-1.1, -1.2, -1.3], "r²SCAN+rVV10": [-0.6, -0.8, -0.9], "optB88-vdW": [-0.7, -0.9, -1.0], "RPBE": [-8.4, -7.3, -6.4], "range": [7.8, 6.5, 5.5], "range_without_RPBE": [0.5, 0.4, 0.4]}}}, "in_rev-vdW-DF2": {"apart": {"CH3I*": "I to 1 Sc", "CH3*": "C to 1 Al and 1 Sc; H to 1 Sc", "I*": "I to 2 Al and 1 Sc"}, "along_the_path": {"before": {"eV_against_the_top_on_the_structures_mesh": -0.66, "parting_C1–I5_Å": 2.19, "bonded": "I to 1 Sc"}, "top": {"eV_against_the_top_on_the_structures_mesh": 0.0, "parting_C1–I5_Å": 2.83, "bonded": "I to 2 Al and 1 Sc"}, "after": {"eV_against_the_top_on_the_structures_mesh": -2.12, "parting_C1–I5_Å": 4.45, "bonded": "C to 1 Al and 1 Sc; H to 1 Sc; I to 2 Al and 1 Sc"}}, "at_the_top": {"bonds_to_the_slab_Å": {"I5–Sc(s)": [2.84], "I5–Al(s)": [3.1, 3.19]}, "own_bonds_Å": {"C1–H2": 1.09, "C1–H3": 1.09, "C1–H4": 1.09}, "bader_charge_e": -0.57, "bader_charges_e": {"C1": -0.2, "H2": 0.04, "H3": 0.02, "H4": 0.03, "I5": -0.46}, "work_function_eV": {"clean": 4.43, "with_it": 4.38}, "d_band_centre_of_the_bonded_atoms_when_clean_eV": 1.95, "moment_of_the_cell_μB": 0.24, "largest_move_of_a_slab_atom_Å": 0.14, "wavenumbers_cm-1": "298i 29 39 75 101 143 236 464 589 695 1336 1371 2992 3153 3202", "structure_Å": "C1 0.00 0.00 3.01; H2 -0.11 -0.54 3.96; H3 -0.89 0.14 2.41; H4 0.99 0.03 2.56; I5 0.27 2.75 2.38; Sc(s) 1.43 2.04 -0.12; Al(s) -1.54 1.94 -0.12; Al(s) 0.01 4.64 -0.07"}}, "notes": ["No barrier was sought between the gas and its adsorbed state."], "run_times": ["a search for a fragment's poses with the learned potential PET-MAD (69 atoms): 182 s on 16 vCPUs (AMD EPYC).", "a search for a step's saddles with the learned potential PET-MAD (69 atoms): 1,452 s on 16 vCPUs (AMD EPYC).", "rev-vdW-DF2 search for a saddle and its ends in our DFT code, with the learned potential PET-MAD choosing the steps, 2 runs (69 atoms): 621 to 654 s each on 16 vCPUs (AMD EPYC).", "rev-vdW-DF2 relaxation of a slab in our DFT code (64 atoms): 17 s on 16 vCPUs (AMD EPYC).", "rev-vdW-DF2 single point on a slab in our DFT code, with a search for lower electronic states, 3 runs (64 to 69 atoms): 14 to 453 s each on 16 vCPUs (AMD EPYC).", "r²SCAN+rVV10 single point on a slab in our DFT code, with a search for lower electronic states, 2 runs (64 to 69 atoms): 59 to 237 s each on 16 vCPUs (AMD EPYC).", "optB88-vdW single point on a slab in our DFT code, with a search for lower electronic states, 2 runs (64 to 69 atoms): 23 to 345 s each on 16 vCPUs (AMD EPYC, Intel Xeon).", "RPBE single point on a slab in our DFT code, with a search for lower electronic states, 2 runs (64 to 69 atoms): 12 to 164 s each on 16 vCPUs (AMD EPYC).", "searches for saddles and their ends with a learned potential, and not DFT (69 atoms): 33 s on one shared H100.", "rev-vdW-DF2 force constants of an adsorbate by finite differences in our DFT code (69 atoms): 364 s on 16 vCPUs (AMD EPYC)."]}